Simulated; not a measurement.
{"material": "amorphous Si₃₉B₂₆Zn₂₃Na₁₂ oxide", "family": "silicate glasses and oxynitrides", "design": {"base": "Si", "second": "Zn", "second_percent": 23, "third": "Na", "third_percent": 12, "fourth": "B", "fourth_percent": 26, "nitrogen": 0}, "nominal_atomic_percent": {"B": 10.57, "Na": 4.88, "O": 59.35, "Si": 15.85, "Zn": 9.35}, "method": "One cell of this glass, which learned potentials quenched from the melt and DFT then relaxed. One cell's values scatter about the glass's. Springs kept the hot anions from pairing. So fast a quench leaves more disorder than a real glass has, and the composition may really crystallise or unmix. VASP then calculated the cells in r²SCAN+rVV10 at one k-point, without spin. A cell counts as relaxed if no force is over 0.15 eV/Å. A learned potential proposes how the ions follow a strain or a field, and directions in which it slides are pinned. That can leave one cell's modulus a fifth too high. The moduli are Voigt's averages, an upper bound. Neighbours are counted within 1.32 times the cation's usual distance to its three nearest anions, and their means are over the cations. The mean bond length averages each kind of bond's median. The formation energy is from the elements' crystals and molecules, whose runs had their own cutoff and k-meshes, with no correction. The electrons' responses are plain r²SCAN's. The spectrum is of independent electrons on a finer mesh, with the empty bands raised by HSE06's shift. Tauc's line is fitted where α is 30,000 to 200,000 per cm, and no gap is given where it ends well below the cells' lowest transitions. The index is at 633 nm, from ε∞ in a finite field, with that spectrum's dispersion.", "check_against_measurements": {"summary": "Against measurements on dense films and bulk glasses of oxides and oxynitrides, this method's mean error, and its root-mean-square error in a change, were: density 1% low and 5% (45 cases); Young's modulus 18% low and 21% (29 cases); index 1% high and 3% (34 cases); dielectric constant κ 3% low and 37% (76 cases); Tauc gap 13% low and 23% (31 cases, and 1 with no value). Over amorphous materials of all sorts, they were 1% high and 2% for 50 bond lengths, and 1% high and 13% for 53 coordination numbers. No formation energy or thermal conductivity was compared.", "properties": {"density": {"bar": "met", "least_change_taken_as_resolved": "12%"}, "Young's modulus": {"bar": "missed, with an error in a change of 21% (23% among films), against a bar of 11% and 64% for predicting no change", "least_change_taken_as_resolved": "26%"}, "refractive index": {"bar": "missed, with an error in a change of 4.1% among films, against a bar of 3.5% and 19% for predicting no change", "least_change_taken_as_resolved": "7%"}, "dielectric constant κ": {"bar": "missed, with an error in a change of 37% (45% among films), against a bar of 15% and 90% for predicting no change", "least_change_taken_as_resolved": "57%"}, "Tauc gap": {"bar": "missed, with an error in a change of 23%, against a bar of 9% and 39% for predicting no change", "least_change_taken_as_resolved": "26%"}, "mean bond length": {"bar": "missed, with an error in a change of 2.7% among films, against a bar of 2% and 22% for predicting no change", "least_change_taken_as_resolved": "4%"}, "mean coordination number": {"bar": "missed, with an error in a change of 13% (15% among films), against a bar of 10% and 69% for predicting no change", "least_change_taken_as_resolved": "17%"}}}, "atoms_in_the_cell": {"B": 10, "Na": 6, "O": 59, "Si": 16, "Zn": 9}, "density_g_per_cm3": 2.427, "youngs_modulus_gpa": 34.792, "mean_coordination": 3.829, "mean_bond_length_angstrom": 1.789, "formation_energy_ev_per_atom": -2.482, "bulk_modulus_gpa": 22.781, "shear_modulus_gpa": 13.967, "failures": [], "structure_from_the_learned_potential": {"cubic_cell_side_angstrom": 11.56, "positions_angstrom": {"B": [[7.735, 0.52, 10.423], [10.473, 6.973, 2.658], [8.845, 2.021, 7.351], [10.044, 10.553, 6.375], [10.271, 11.557, 1.887], [1.799, 7.597, 6.166], [2.22, 3.654, 8.553], [3.512, 11.092, 7.295], [6.704, 1.925, 9.551], [10.326, 0.125, 4.216]], "Na": [[8.827, 4.726, 6.305], [2.635, 4.128, 2.176], [9.977, 1.858, 10.559], [6.443, 9.99, 3.254], [0.211, 9.136, 3.897], [5.885, 6.211, 6.153]], "O": [[11.501, 3.211, 0.157], [0.09, 0.056, 4.268], [6.854, 9.67, 1.054], [7.437, 5.831, 0.445], [4.338, 9.326, 1.71], [2.048, 4.842, 0.049], [9.589, 0.327, 3.075], [5.383, 7.457, 0.376], [4.124, 10.818, 8.532], [10.809, 1.002, 1.137], [1.643, 6.151, 8.308], [3.25, 1.438, 4.524], [3.941, 10.488, 3.982], [5.314, 5.106, 10.622], [9.173, 7.044, 8.687], [9.952, 7.472, 3.847], [8.223, 2.178, 6.243], [4.424, 11.544, 6.403], [4.0, 0.699, 10.762], [7.804, 6.076, 4.933], [2.993, 7.873, 9.553], [9.374, 9.465, 6.813], [6.737, 0.435, 9.379], [1.953, 3.901, 7.172], [5.017, 9.799, 10.723], [7.144, 8.037, 7.346], [4.408, 6.052, 7.964], [7.796, 8.718, 4.814], [2.222, 10.876, 7.031], [7.16, 5.406, 7.884], [3.9, 2.781, 0.842], [7.66, 7.434, 2.579], [11.27, 10.828, 6.863], [1.001, 2.525, 2.575], [1.823, 9.963, 2.432], [2.923, 7.879, 6.894], [11.559, 7.492, 2.059], [1.717, 1.291, 0.334], [9.717, 5.993, 1.978], [9.513, 11.351, 5.346], [11.204, 5.487, 10.525], [7.048, 10.55, 6.495], [0.878, 9.147, 8.574], [0.963, 8.7, 5.96], [7.578, 1.904, 10.665], [8.639, 11.258, 10.845], [9.48, 1.899, 8.403], [1.078, 3.598, 9.377], [10.352, 10.255, 1.519], [2.386, 10.231, 10.442], [1.45, 6.326, 5.77], [6.126, 2.728, 8.747], [3.637, 0.28, 1.779], [0.726, 8.394, 11.093], [5.918, 0.592, 4.345], [9.184, 7.849, 0.332], [11.049, 5.089, 7.118], [6.772, 7.204, 9.804], [3.448, 3.558, 9.053]], "Si": [[5.47, 9.06, 0.562], [3.877, 10.776, 10.187], [0.962, 9.861, 7.145], [6.189, 6.356, 11.063], [3.337, 1.332, 0.57], [7.616, 6.835, 8.458], [7.827, 9.131, 6.392], [4.378, 0.34, 4.732], [8.421, 6.772, 1.289], [3.359, 10.381, 2.443], [0.514, 2.037, 1.135], [8.292, 7.289, 4.093], [1.072, 5.263, 7.025], [0.771, 4.326, 10.814], [1.729, 8.83, 9.929], [3.117, 6.895, 8.243]], "Zn": [[1.528, 1.237, 3.887], [6.005, 11.067, 7.926], [0.53, 9.356, 1.197], [3.727, 4.05, 10.95], [7.462, 0.641, 5.382], [5.463, 4.544, 8.686], [10.509, 5.808, 8.782], [8.662, 9.705, 0.387], [11.004, 7.012, 0.096]]}}, "structure_relaxed_by_dft": {"cubic_cell_side_angstrom": 11.509, "positions_angstrom": {"B": [[7.7, 0.527, 10.43], [10.456, 6.933, 2.67], [8.828, 1.996, 7.331], [9.976, 10.556, 6.372], [10.208, 11.481, 1.882], [1.753, 7.557, 6.12], [2.232, 3.627, 8.502], [3.498, 11.039, 7.249], [6.677, 1.898, 9.514], [10.237, 0.136, 4.19]], "Na": [[8.765, 4.678, 6.274], [2.621, 4.094, 2.197], [9.913, 1.832, 10.555], [6.445, 10.035, 3.244], [0.172, 9.117, 3.869], [5.837, 6.219, 6.13]], "O": [[11.448, 3.169, 0.145], [0.052, 0.027, 4.222], [6.813, 9.619, 1.062], [7.428, 5.749, 0.447], [4.304, 9.218, 1.746], [2.038, 4.814, 0.05], [9.489, 0.319, 3.052], [5.378, 7.382, 0.39], [4.11, 10.761, 8.482], [10.775, 0.966, 1.14], [1.616, 6.115, 8.255], [3.23, 1.477, 4.471], [3.955, 10.467, 3.986], [5.315, 5.043, 10.555], [9.15, 7.041, 8.575], [9.915, 7.444, 3.847], [8.232, 2.237, 6.22], [4.407, 0.054, 6.378], [4.006, 0.712, 10.69], [7.761, 6.065, 4.932], [2.961, 7.851, 9.497], [9.296, 9.476, 6.811], [6.694, 0.401, 9.398], [1.958, 3.866, 7.12], [4.956, 9.722, 10.702], [7.075, 8.023, 7.312], [4.39, 6.033, 7.928], [7.762, 8.714, 4.782], [2.225, 10.789, 6.952], [7.133, 5.375, 7.835], [3.916, 2.774, 0.863], [7.642, 7.383, 2.563], [11.214, 10.82, 6.832], [0.979, 2.514, 2.585], [1.811, 9.969, 2.444], [2.885, 7.841, 6.838], [0.037, 7.452, 2.072], [1.741, 1.277, 0.359], [9.708, 5.944, 1.979], [9.437, 11.364, 5.342], [11.153, 5.451, 10.467], [6.983, 10.55, 6.43], [0.841, 9.112, 8.528], [0.912, 8.655, 5.917], [7.538, 1.926, 10.634], [8.62, 11.239, 10.874], [9.417, 1.746, 8.389], [1.093, 3.556, 9.33], [10.301, 10.171, 1.541], [2.353, 10.218, 10.383], [1.417, 6.279, 5.726], [6.127, 2.66, 8.642], [3.7, 0.247, 1.747], [0.714, 8.361, 11.051], [5.905, 0.675, 4.312], [9.158, 7.779, 0.315], [10.98, 5.006, 7.075], [6.781, 7.153, 9.775], [3.462, 3.548, 9.007]], "Si": [[5.431, 8.987, 0.584], [3.861, 10.729, 10.132], [0.937, 9.822, 7.096], [6.187, 6.29, 11.013], [3.366, 1.321, 0.572], [7.585, 6.815, 8.396], [7.759, 9.127, 6.367], [4.37, 0.395, 4.706], [8.405, 6.703, 1.284], [3.364, 10.33, 2.451], [0.518, 2.013, 1.141], [8.253, 7.275, 4.086], [1.051, 5.215, 6.973], [0.765, 4.287, 10.759], [1.7, 8.812, 9.878], [3.094, 6.871, 8.192]], "Zn": [[1.498, 1.204, 3.887], [5.97, 11.186, 7.837], [0.549, 9.318, 1.202], [3.722, 4.027, 10.907], [7.461, 0.706, 5.322], [5.439, 4.488, 8.612], [10.463, 5.789, 8.729], [8.619, 9.626, 0.383], [10.989, 6.956, 0.112]]}}, "run_times": ["melt and quench on the learned potential PET-MAD-S 1.6 (with VASP's single points, to correct its pressure), 6 runs (99 to 103 atoms): 8,252 to 9,213 s each on 4 vCPUs (AMD EPYC).", "r²SCAN+rVV10 relaxation in VASP, 6 runs (99 to 103 atoms): 925 to 3,848 s each on 16 vCPUs (AMD EPYC, Intel Xeon).", "r²SCAN response to a field in VASP, 4 runs (99 to 103 atoms): 797 to 1,898 s each on 16 vCPUs (AMD EPYC, Intel Xeon).", "r²SCAN+rVV10 force constants in VASP, 4 runs (99 to 103 atoms): 968 to 1,925 s each on 16 vCPUs (AMD EPYC, Intel Xeon).", "r²SCAN+rVV10 elastic constants in VASP, 6 runs (99 to 103 atoms): 1,960 to 4,923 s each on 16 vCPUs (AMD EPYC).", "HSE06 levels in VASP, 4 runs (99 to 103 atoms): 122 to 281 s each on 16 vCPUs (AMD EPYC, Intel Xeon).", "r²SCAN optical spectrum in VASP, 4 runs (99 to 103 atoms): 522 to 1,011 s each on 16 vCPUs (AMD EPYC, Intel Xeon).", "r²SCAN response to a field in VASP (again, by damped steps, as the Born charges had missed their sum rule), 2 runs (99 to 103 atoms): 1,211 to 1,803 s each on 16 vCPUs (Intel Xeon)."]}